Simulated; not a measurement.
{"material": "A monolayer of AgSbP₂S₆, of CuInP₂S₆'s type", "series": ["Monolayers of CuInP₂S₆'s type, with X, Sb and S: the element X changes", "Monolayers of CuInP₂S₆'s type, with Ag, X and S: the element X changes", "Monolayers of CuInP₂S₆'s type, with Ag, Sb and X: the element X changes"], "method": "Plane-wave PAW DFT in VASP, with static nuclei and a dipole correction, for a free-standing layer. It's relaxed in r²SCAN+rVV10 at 500 eV and 6×6 k-points, and everything is relaxed again in each of r²SCAN, PBEsol and LDA. The polar form's lattice is relaxed. HSE06 gives single points on the r²SCAN+rVV10 structures, at 350 eV and 3×3 k-points. Levels are generalised Kohn–Sham ones, on the mesh and the lines of symmetry, or for HSE06 on its mesh and at the main method's edges and valleys. Spin–orbit coupling is left out unless it's named, and starts with spin were tried in r²SCAN+rVV10. The layer's type of structure is assumed, and it may never have been made in that form. The polar form is tested by shaking it and relaxing it again without symmetry, in one cell. A reversal is the same in every cell, on the polar form's lattice. Its path is a climbing-image elastic band without symmetry, by way of the lowest of several forms that lie midway between the polarities. Any other of those that lies under that band's top gets a band too, and the lowest top, to within 1%, is the barrier. It's tested for a lower way beside it, by its curvatures or, if it's a midway form, by a shake. HSE06's barrier is only the highest of its energies at the summits and wells of r²SCAN+rVV10's path, and not its own saddle's. Real layers switch by nuclei and moving walls, so the barrier gives no coercive field or Curie temperature. The FFT grids are set by hand, so that compared runs share them, and VASP warns wherever one is under its accurate size.", "definitions": "The cell is hexagonal, with 10 atoms. The polar shift is the height of the mobile ion (Cu or Ag) over the middle of the chalcogens' two planes. The potential's step is the electrostatic potential in the vacuum above less that below, and so is positive where the dipole points up. An electron's vacuum level is that much higher below than above. The polarisation is the dipole per area, which is ε₀ times the step. The barrier is the top of the path over the polar form, with that form's lattice held.", "known_errors": ["Against measurements, r²SCAN+rVV10's mean absolute error, as a share of their mean, is 0.4% for lattice constants (16 values; 8% in changes between like cases, with 15 of 16 the right way; mark met); 21% for polar displacements in the types of NbOI₂ and CuInP₂S₆ (8 values, mostly too low; 33% in changes between like cases, with 5 of 5 the right way; mark missed); 5% for the metals' pairing in NbOI₂'s type (3 values, mostly too high; 16% in changes between like cases, with 3 of 3 the right way; mark met); and it's right on whether one cell is polar, antipolar or centred for 17 of 17 compounds (mark met). The marks are our own, and were set beforehand. Nearly all those measurements are of bulk crystals, and some at room temperature. They don't include the lattices of SnS, SnSe, GeS or GeSe, on which the methods differ far more.", "Polarisations and barriers weren't checked against measurements. In an early sample of these monolayers, r²SCAN+rVV10's barriers differ from the RPA's by 4.6% (4 cases, mostly above, and 8% at worst). A barrier depends steeply on the lattice. Repeats with other shakes and four times the search found no lower form, and moved the relaxed barriers by up to 0.2 meV a cell in SnS, GeSe and In₂Se₃, and 2.5 meV (0.9%) in CuInP₂S₆.", "In an early sample, Quantum ESPRESSO differs from VASP by 0.1% (2 cases, mostly below, and 0.8% at worst) in the polarisation, and 3.0% (2 cases, and 47% at worst) in the barrier. Each such percentage is the sum of the differences' sizes over the sum of the values'. A later case can differ by more than the sample's worst.", "Band edges and gaps weren't checked against measurements. These methods' gaps, HSE06's included, are usually under a free layer's quasiparticle gap."], "verdict": {"r²SCAN+rVV10": "It has no polar well of 0.1 meV a cell or more.", "r²SCAN": "It has no polar well of 0.1 meV a cell or more.", "PBEsol": "The polar form is a local minimum.", "LDA": "The polar form is a local minimum.", "methods_agree_on_whether_it_has_a_stable_polar_form": "no", "lower_forms": "Another form, listed below or met on the path of reversal, lies under it by at least 22 meV a cell in PBEsol and 31 meV a cell in LDA."}, "form_relaxed_from_a_polar_start": {"r²SCAN+rVV10": {"lattice_A": [6.31], "thickness_A": 3.41, "polar_shift_A": 0.001}, "r²SCAN": {"lattice_A": [6.348], "thickness_A": 3.4, "polar_shift_A": 0.003}, "PBEsol": {"lattice_A": [6.265], "thickness_A": 3.38, "polar_shift_A": 0.283}, "LDA": {"lattice_A": [6.189], "thickness_A": 3.34, "polar_shift_A": 0.459}, "r²SCAN+rVV10_bonds_A": ["Ag: 3 S at 2.77, 3 S at 2.78", "Sb: 6 S at 2.78"], "polarisation_pC_per_m": {"PBEsol": 0.87, "LDA": 1.38}, "potential's_step_V": {"r²SCAN+rVV10": 0.0, "r²SCAN": 0.002, "PBEsol": 0.098, "LDA": 0.156, "HSE06": 0.0}, "gap_eV": {"r²SCAN+rVV10": 1.918, "r²SCAN": 1.942, "PBEsol": 1.651, "PBEsol with spin–orbit coupling": 1.549, "LDA": 1.648, "HSE06": 2.402}, "valence_and_conduction_edges_against_the_vacuum_above_eV": {"r²SCAN+rVV10": [-6.046, -4.128], "r²SCAN": [-6.079, -4.136], "PBEsol": [-5.767, -4.115], "PBEsol with spin–orbit coupling": [-5.76, -4.212], "LDA": [-5.873, -4.224], "HSE06": [-6.366, -3.964]}, "their_places": {"r²SCAN+rVV10": ["0.47 of the way from Γ to M", "K"], "PBEsol with spin–orbit coupling": ["0.47 of the way from Γ to M", "K"], "HSE06": ["0.47 of the way from Γ to M", "K"]}}, "other_forms'_energies_on_that_lattice_meV_per_cell": {"with no polar shift": {"r²SCAN+rVV10": 0.0, "r²SCAN": -0.02, "PBEsol": 1.6, "LDA": 14.93}, "with the mobile ion in the middle plane, moved towards the other metal": {"PBEsol": "relaxes to no shift", "LDA": "relaxes to no shift"}, "with the mobile ion in the middle plane, moved towards the phosphorus": {"PBEsol": "relaxes to no shift", "LDA": "relaxes to no shift"}, "antipolar, with alternate rows of cells reversed": {"PBEsol": -22.4, "LDA": -30.8}}, "other_forms'_energies_on_their_own_lattices_meV_per_cell": {"with no polar shift": {"r²SCAN+rVV10": 0.0, "r²SCAN": -0.02, "PBEsol": 1.29, "LDA": 13.43}}, "reversal_with_the_lattice_held": {"barrier_meV_per_cell": {"PBEsol": 1.6, "LDA": 14.93}, "methods_agree_that_the_top_is_above_the_polar_form": "yes", "route": {"PBEsol": "By the form with no polar shift, which is its top to within 0.5 meV.", "LDA": "By the form with no polar shift, which is its top to within 0.5 meV."}}, "other_forms_in_larger_cells": {"search": "The learned potential PET-MAD relaxed 96 shaken starts in cells of 1×1, 2×1 and 1×2, on the polar form's lattice. r²SCAN+rVV10 then roughly relaxed its lowest other forms, which can lead back to one that is listed above.", "r²SCAN+rVV10": [{"cell": "2×1", "energy_over_the_polar_form_meV_per_cell": 1.0, "space_group_within_0.1_A": "P2_1", "size_of_its_step_V": 0.01, "thickness_A": 3.71}, {"cell": "2×1", "energy_over_the_polar_form_meV_per_cell": 0.0, "space_group_within_0.1_A": "P2_1", "size_of_its_step_V": 0.01, "thickness_A": 3.64}]}, "r²SCAN+rVV10_structure_relaxed_from_a_polar_start": {"cell_A": [[5.4645, -3.1549, 0.0], [5.4645, 3.1549, 0.0], [0.0, 0.0, 18.0]], "fractional_positions": {"Ag": "0.3333 0.3333 0.5002", "Sb": "0.6667 0.6667 0.5001", "P": "0.0000 0.0000 0.5623; 0.0000 0.0000 0.4378", "S": "0.0001 0.3077 0.5949; 0.6922 0.3076 0.4053; 0.6922 0.0001 0.5949; 0.0002 0.6922 0.4053; 0.3077 0.6922 0.5949; 0.3076 0.0002 0.4053"}}, "run_times": ["r²SCAN+rVV10 relaxation in VASP, 3 runs (10 atoms): 264 to 1,828 s each on 16 vCPUs (AMD EPYC).", "r²SCAN+rVV10 single point and bands in VASP (10 atoms): 168 s on 32 vCPUs (Intel Xeon).", "r²SCAN+rVV10 relaxation in VASP, 2 runs (10 atoms): 144 to 222 s each on 8 vCPUs (Intel Xeon).", "r²SCAN+rVV10 relaxation in VASP, 3 runs (10 to 20 atoms): 495 to 987 s each on 32 vCPUs (AMD EPYC, Intel Xeon).", "r²SCAN relaxation in VASP (10 atoms): 1,735 s on 16 vCPUs (AMD EPYC).", "r²SCAN single point and bands in VASP (10 atoms): 181 s on 32 vCPUs (AMD EPYC).", "r²SCAN relaxation in VASP, 2 runs (10 atoms): 148 to 164 s each on 8 vCPUs (AMD EPYC).", "r²SCAN relaxation in VASP (10 atoms): 924 s on 32 vCPUs (AMD EPYC).", "PBEsol relaxation in VASP, 5 runs (10 atoms): 176 to 1,533 s each on 8 vCPUs (AMD EPYC, Intel Xeon).", "PBEsol single point and bands in VASP (10 atoms): 161 s on 16 vCPUs (AMD EPYC).", "PBEsol single point and bands with spin–orbit coupling in VASP (10 atoms): 352 s on 32 vCPUs (Intel Xeon).", "PBEsol relaxation in VASP, 5 runs (10 to 20 atoms): 130 to 1,878 s each on 16 vCPUs (AMD EPYC, Intel Xeon).", "PBEsol elastic band in VASP (10 atoms): 1,038 s on 32 vCPUs (AMD EPYC).", "LDA relaxation in VASP, 5 runs (10 atoms): 164 to 1,283 s each on 8 vCPUs (AMD EPYC, Intel Xeon).", "LDA single point and bands in VASP (10 atoms): 145 s on 16 vCPUs (Intel Xeon).", "LDA relaxation in VASP, 5 runs (10 to 20 atoms): 116 to 1,824 s each on 16 vCPUs (AMD EPYC, Intel Xeon).", "LDA elastic band in VASP (10 atoms): 549 s on 32 vCPUs (Intel Xeon).", "HSE06 single point in VASP (10 atoms): 253 s on 32 vCPUs (AMD EPYC).", "r²SCAN+rVV10 single points with spin in VASP (10 atoms): 341 s on 16 vCPUs (AMD EPYC).", "a search for other forms with the learned potential PET-MAD (20 atoms): 230 s on 16 vCPUs (AMD EPYC).", "r²SCAN+rVV10 single points in VASP (20 atoms): 327 s on 32 vCPUs (Intel Xeon)."]}